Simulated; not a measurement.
{"reaction": "AlH2Me → AlHMe + H", "what": "Loss of H from dihydrido(methyl)aluminium as a radical, in the gas", "ligands": {"Me": "methyl"}, "about": "Each species is calculated as one uncharged molecule in vacuum, in its lowest form found, whatever its form in a real solid, liquid or vapour. Molecules are chosen to fill series, and some have never been made.", "series": ["Loss of H from MH2Me as a radical, in the gas", "Loss of X from AlMeX2 as a radical, in the gas", "Loss of H from AlH2Z as a radical, in the gas", "Loss of H from AlHₙMe₃₋ₙ as a radical, in the gas"], "method": {"program": "The DFT code, in Gaussian basis sets, with all electrons and scalar relativity (X2C).", "structures": "Shapes, conformers and spins were searched with the learned potential OrbMol-v2. The lowest few of each spin were then relaxed in PBE0-D3(BJ), which also gave the harmonic vibrations. That used x2c-TZVPPall on C and H, and the energies' basis on other atoms.", "energies": "Single points on those structures, each with a search for lower electronic states, in x2c-TZVPPall (quadruple zeta from K on) with added diffuse functions, and with no counterpoise correction. Open shells are unrestricted, and so is a singlet where that lowers it. Each species has the spin that is lowest in ωB97M-V, which is the main method. ωB97M(2) is a double hybrid.", "CCSD(T)": "On restricted Hartree–Fock orbitals, in x2c-TZVPPall, plus MP2's change on going to x2c-QZVPPall with added diffuse functions. Hf to Hg instead have cc-pwCVTZ-PP and cc-pwCVQZ-PP, with core potentials. The valence is correlated, with any shells just under it, and the rest is frozen. It isn't extrapolated to a complete basis.", "thermal_terms": "An ideal gas at 1 bar, of rigid rotors with PBE0-D3(BJ)'s unscaled harmonic vibrations. The entropy of modes under about 100 cm⁻¹ is damped by Grimme's formula. Only one conformer counts, so entropies and free energies of floppy molecules are rough. All the methods share these terms, and the spin–orbit shift.", "charges_and_bond_orders": "Intrinsic charges and spin populations come from the DFT code's own form of intrinsic atomic orbitals, and bond orders are Wiberg–Mayer indices in similar orbitals.", "spin_orbit_coupling": "Only degenerate radicals' first-order lowering is counted, from their PBE0 orbitals, or for a free atom from the DFT code's built-in PBE atom."}, "check_against_measurements": "This reaction counts as unchecked, as the check had too few cases like it. On 36 measured main-group bond enthalpies (nearly all to H, halogens or alkyls, and none of them to Ga or In), ωB97M-V is off by a mean of 10 kJ/mol (3.1%), and passes the marks that were set beforehand.", "check_of_the_search": "Of 139 random reactions that were searched again, with 2.5 times the effort and other random starts, 0 of 263 species and 2 of 32 saddles came out over 4 kJ/mol lower. The largest fall in a barrier was 41 kJ/mol (13%). The reaction enthalpies moved by a mean of 0.1 kJ/mol (0.04%). That leaves out 1 whose repeat hadn't ended.", "products_less_reactants": {"enthalpy_at_298_K_kJ_per_mol": {"ωB97M-V": 361.4, "PBE0-D3(BJ)": 334.2, "r²SCAN-D4": 338.2, "ωB97M(2)": 357.4, "CCSD(T)": 356.1}, "agreement": "The 5 values agree on its sign. They span 27 kJ/mol, or 8% of ωB97M-V's.", "its_parts_kJ_per_mol": {"ωB97M-V electronic energy": 376.5, "spin–orbit shift": 0.0, "PBE0-D3(BJ) zero-point energy": -20.0, "heating to 298 K": 4.9}, "PBE0-D3(BJ)_entropy_at_298_K_J_per_mol_K": 113, "ωB97M-V_Gibbs_energy_at_1_bar_kJ_per_mol": {"298 K": 328, "500 K": 303, "700 K": 279}, "D3(BJ)_dispersion's_part_of_PBE0's_value_kJ_per_mol": 0.4}, "the_broken_bond_in_PBE0-D3(BJ)": {"ligand": "H", "distances_Å": {"Al–H": 1.589}, "bond_order": 0.91, "relaxed_force_constant_N_per_m": 207, "ligand's_intrinsic_charge_e": -0.24, "ligand's_Bader_charge_e": -0.75, "electronic_energy_to_part_the_unrelaxed_fragments_kJ_per_mol": 350, "their_relaxation_afterwards_kJ_per_mol": {"the rest": -1, "the ligand": 0}}, "ceilings_on_the_rate": {"method": "A rough ceiling, as no path was searched: the equilibrium constant, times the rate at which the two products would rejoin if every collision of hard spheres 5 Å across did so, and at most kT/h. A barrier to rejoining, a change of spin or the need to line up makes the real rate lower, perhaps by powers of ten. It's the forward rate alone, in the high-pressure limit, so a small molecule at a reactor's pressure can be far slower, and a surface far faster. The rates aren't checked against measurements, and an error of 10 kJ/mol changes one 8-fold at 300 °C. The methods share their entropies, whose error can be tenfold too, and isn't in the spread.", "200 °C": {"log10_of_the_rate_per_s": {"ωB97M-V": -23.3, "PBE0-D3(BJ)": -20.3, "r²SCAN-D4": -20.7, "ωB97M(2)": -22.8, "CCSD(T)": -22.7}, "spread_across_methods_in_powers_of_ten": 3.0, "in_ωB97M-V": {"set_by": "the products' parting", "ΔH_kJ_per_mol": 363, "log10_of_the_prefactor_of_exp(−ΔH/RT)_per_s": 16.8}}, "300 °C": {"log10_of_the_rate_per_s": {"ωB97M-V": -16.3, "PBE0-D3(BJ)": -13.8, "r²SCAN-D4": -14.2, "ωB97M(2)": -15.9, "CCSD(T)": -15.8}, "spread_across_methods_in_powers_of_ten": 2.5, "in_ωB97M-V": {"set_by": "the products' parting", "ΔH_kJ_per_mol": 364, "log10_of_the_prefactor_of_exp(−ΔH/RT)_per_s": 16.9}}, "400 °C": {"log10_of_the_rate_per_s": {"ωB97M-V": -11.4, "PBE0-D3(BJ)": -9.3, "r²SCAN-D4": -9.6, "ωB97M(2)": -11.1, "CCSD(T)": -11.0}, "spread_across_methods_in_powers_of_ten": 2.1, "in_ωB97M-V": {"set_by": "the products' parting", "ΔH_kJ_per_mol": 365, "log10_of_the_prefactor_of_exp(−ΔH/RT)_per_s": 16.9}}}, "species": [{"species": "AlH2Me", "name": "dihydrido(methyl)aluminium", "formula": "CH5Al", "spin": "singlet", "starts_relaxed": {"by the learned potential": 24, "by DFT, until clearly higher": 3}, "in_PBE0-D3(BJ)": {"bonds_to_the_centre": [{"ligand": "H", "count": 2, "distances_Å": {"Al–H": 1.589}, "bond_order": 0.91, "relaxed_force_constant_N_per_m": 207, "ligand's_intrinsic_charge_e": -0.24}, {"ligand": "Me", "count": 1, "distances_Å": {"Al–C": 1.949}, "bond_order": 0.86, "relaxed_force_constant_N_per_m": 232, "ligand's_intrinsic_charge_e": -0.38}], "angles_degrees": {"C–Al–H": [120, 121], "H–Al–H": [119]}, "centre's_charge_e": {"intrinsic": 0.86, "Bader": 2.25}, "dipole_moment_D": 0.75, "highest_filled_level_eV": -8.09, "orbital_gap_eV": 6.76, "zero_point_energy_kJ_per_mol": 125.3, "entropy_at_298_K_J_per_mol_K": 272, "strongest_harmonic_infrared_bands_[cm⁻¹,km/mol]": [[464, 53], [709, 197], [749, 98], [797, 271], [1903, 422]], "atoms_Å": "Al 0.000 0.000 0.000; H -0.829 -0.392 -1.297; H -0.745 0.030 1.403; C 1.886 0.470 -0.143; H 2.400 -0.112 -0.913; H 1.979 1.522 -0.436; H 2.426 0.353 0.799"}}, {"species": "AlHMe", "name": "hydrido(methyl)aluminium", "formula": "CH4Al", "spin": "doublet", "⟨S²⟩_in_ωB97M-V": 0.751, "starts_relaxed": {"by the learned potential": 24, "by DFT, until clearly higher": 3}, "in_PBE0-D3(BJ)": {"bonds_to_the_centre": [{"ligand": "H", "count": 1, "distances_Å": {"Al–H": 1.608}, "bond_order": 0.92, "relaxed_force_constant_N_per_m": 186, "ligand's_intrinsic_charge_e": -0.23}, {"ligand": "Me", "count": 1, "distances_Å": {"Al–C": 1.964}, "bond_order": 0.89, "relaxed_force_constant_N_per_m": 211, "ligand's_intrinsic_charge_e": -0.37}], "angles_degrees": {"C–Al–H": [118]}, "centre's_charge_e": {"intrinsic": 0.59, "Bader": 1.47}, "centre's_intrinsic_spin_population": 0.85, "dipole_moment_D": 0.68, "highest_filled_level_eV": -5.27, "orbital_gap_eV": 3.33, "zero_point_energy_kJ_per_mol": 105.2, "entropy_at_298_K_J_per_mol_K": 270, "strongest_harmonic_infrared_bands_[cm⁻¹,km/mol]": [[456, 31], [620, 47], [752, 114], [1804, 257], [3098, 9]], "atoms_Å": "Al 0.000 0.000 0.000; H -0.450 -1.461 0.500; C 0.518 0.196 -1.884; H -0.318 -0.110 -2.523; H 1.351 -0.481 -2.103; H 0.814 1.206 -2.167"}}, {"species": "H", "name": "hydrogen atom", "formula": "H", "smiles": "[H]", "spin": "doublet", "⟨S²⟩_in_ωB97M-V": 0.75}], "run_times": ["search over shapes, conformers and spins, with the learned potential OrbMol-v2, 2 runs (6 to 7 atoms): 16 to 26 s each on 4 vCPUs (AMD EPYC).", "PBE0-D3(BJ) relaxations and vibrations, in the DFT code, 3 runs (1 to 7 atoms): 4 to 33 s each on 4 vCPUs (AMD EPYC, Intel Xeon).", "single points in four functionals, with PBE0's charges and bond orders, in the DFT code, 3 runs (1 to 7 atoms): 7 to 29 s each on 4 vCPUs (AMD EPYC, Intel Xeon).", "CCSD(T) in a triple-zeta basis, and MP2 in a quadruple-zeta one, in the DFT code, 3 runs (1 to 7 atoms): 2 to 9 s each on 4 vCPUs (AMD EPYC).", "PBE0-D3(BJ) single points of the two unrelaxed fragments, in the DFT code (6 atoms): 4 s on 4 vCPUs (AMD EPYC)."]}